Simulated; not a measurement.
{"formula": "Ti2PdCu", "space_group": "I4/mmm", "property": "relaxed structure and formation energy", "method": {"name": "r²SCAN", "program": "dft", "known_error": "On alloys and other crystals with few anions or none in our tests, it missed measured formation enthalpies by 0.05 eV per atom and volumes by 1.5% on average. Its competing phases and elements may have used any of our builds. Put on one zero, their energies agreed within 0.13 meV per atom in nine of ten, but about one magnetic run in fifty ended in another state."}, "notes": ["A learned potential took the relaxation's first steps, and DFT finished it. No distortion of lower symmetry was looked for, except any that an order of spins or orbitals brings, so the crystal may be unstable against one.", "The hull is built from a list of measured and predicted phases of these elements, in the same method. Most of those were relaxed by a learned potential and then loosely by DFT, which in a few left the potential's cell as it was.", "In our tests the cohesive energies of 22 transition metals missed by 0.4 eV per atom on average, and a compound carries its elements' errors in proportion.", "The states at the Fermi level are averaged over about 0.1 eV.", "The formation energy is relative to ω-Ti (lower in r²SCAN than its usual form), fcc Pd (ferromagnetic in r²SCAN, unlike the real metal; the moments lower that metal by about 10 meV per Pd atom) and fcc Cu.", "Our list of phases has no other structure of this formula, so none was compared.", "r²SCAN can give a metal moments that are too large, or that the real one lacks, and can choose the wrong order."], "values": {"formation_energy_eV_per_atom": -0.296, "energy_above_hull_meV_per_atom": 80, "cohesive_energy_eV_per_atom": 4.64, "band_gap_eV": 0.0, "states_at_fermi_level_per_eV_per_atom": 0.74, "unenhanced_sommerfeld_coefficient_mJ_per_K2_per_mol_of_atoms": 1.75, "density_g_per_cm3": 7.46, "volume_Å3_per_atom": 14.79, "magnetic_order": "antiferromagnetic", "kind_of_order_is_decided_in_this_method": true, "net_moment_μB_per_formula_unit": 0.0, "dimensions_of_bonding": 3, "is_polar": false, "nearest_neighbours_Å": {"Pd–Cu": 2.75, "Ti–Ti": 2.75}, "neighbours": {"Ti": "4 Ti at 2.75 Å, 4 Pd at 2.76 Å and 4 Cu at 2.76 Å [cuboctahedron]", "Pd": "4 Cu at 2.75 Å and 8 Ti at 2.76 Å [cuboctahedron]", "Cu": "4 Pd at 2.75 Å and 8 Ti at 2.76 Å [cuboctahedron]"}, "shortest_distances_of_other_pairs_Å": {"Pd–Pd": 3.89, "Cu–Cu": 3.89}, "lowest_mixture_of_other_formulas": [{"formula": "Ti2Pd", "space_group": "I4/mmm", "share_of_atoms": 0.375, "formation_energy_eV_per_atom": -0.453, "structure_is_from": "the Materials Project"}, {"formula": "TiPdCu", "space_group": "Pnma", "share_of_atoms": 0.375, "formation_energy_eV_per_atom": -0.456, "structure_is_by_analogy": true}, {"formula": "TiCu", "space_group": "P4/nmm", "share_of_atoms": 0.25, "formation_energy_eV_per_atom": -0.143, "structure_is_from": "the Materials Project"}], "energy_above_that_mixture_meV_per_atom": 80}, "structure": {"cell": {"a": 3.887, "c": 7.832}, "sites": [["Ti", "4d", 0, 0.5, 0.25], ["Pd", "2a", 0, 0, 0], ["Cu", "2b", 0, 0, 0.5]], "relaxed_in": "r²SCAN", "before_relaxation": {"source": "a calculated one from the Alexandria database", "space_group": "I4/mmm", "cell": {"a": 3.878, "c": 7.962}, "sites": [["Ti", "4d", 0, 0.5, 0.25], ["Pd", "2a", 0, 0, 0], ["Cu", "2b", 0, 0, 0.5]]}}, "run_times": {"relaxation_and_ground_state": ["The learned potential PET-MAD, first guess at the structure, which DFT may not use (4 atoms): 10 s on 4 vCPUs (AMD EPYC).", "r²SCAN single point, 11 runs: from 7 s (4 atoms, 600 k-points, light settings) to 41 s (16 atoms, 200 k-points, spin-polarised, light settings) on 4 vCPUs (Intel Xeon), summing to 3.5 min.", "r²SCAN single point, 3 runs (spin-polarised): from 19 s (16 atoms, 256 k-points, light settings) to 60 s (16 atoms, 864 k-points) on 16 vCPUs (Intel Xeon), summing to 1.9 min.", "r²SCAN relaxation (4 atoms, 800 k-points, spin-polarised, 6 steps): 26 s on 4 vCPUs (Intel Xeon).", "r²SCAN relaxation, 4 runs (spin-polarised): from 20 s (4 atoms, 3,456 k-points, 5 steps) to 99 s (16 atoms, 864 k-points, 5 steps) on 16 vCPUs (Intel Xeon), summing to 3.3 min.", "r²SCAN single point, 2 runs (spin-polarised, light settings): 33 s (4 atoms, 600 k-points) and 50 s (8 atoms, 300 k-points) on 4 vCPUs (Intel Xeon).", "r²SCAN single point with band energies (8 atoms, 1,728 k-points, bands at 175 k-points, spin-polarised): 24 s on 16 vCPUs (Intel Xeon).", "Together these used 1.9 vCPU-hours."]}}